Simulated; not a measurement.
{"formula": "NaTlMoCl6", "space_group": "P-31c", "property": "magnetic ordering temperature, exchange couplings and magnons", "method": {"name": "r²SCAN+U+rVV10 (U = 2.7 eV on Mo) fit to collinear orders' energies, with a classical Monte Carlo", "program": "The DFT code and UppASD 6.0.2", "known_error": "On oxides and fluorides with a U it was mostly too low, and came within a quarter of the measured ordering temperature for 7 of 9 in our first test but only 1 of 11 in a second, where it gave 0.1 to 2 times the measured one, and it was far too high for a ferromagnetic iodide."}, "notes": ["The couplings are from the energies of collinear orders, with the relaxed crystal held. 9 runs were made, in cells of up to 36 atoms. The k-meshes have 8 to 32 points.", "The Curie–Weiss temperature is much rougher than an ordering temperature, and can have the wrong sign where couplings compete.", "With the same couplings, quantum spins S would have mean-field and Curie–Weiss temperatures (S + 1)/S times as large as these classical ones.", "With a U the couplings and magnons may still be too strong. Classical spins order too low, which can hide that in the temperature.", "The values leave out spin–orbit coupling.", "The remaining notes are on the crystal's structure and ground state.", "r²SCAN+U+rVV10 can choose the wrong magnetic order, or give one to a crystal that really has none."], "caution": "Some of these results are doubtful; see the notes after them.", "values": {"neel_temperature_K": null}, "structure": {"cell": {"a": 6.83, "c": 12.947}, "sites": [["Na", "2c", "1/3", "2/3", 0.25], ["Tl", "2b", 0, 0, 0], ["Mo", "2d", "2/3", "1/3", 0.25], ["Cl", "12i", 0.0403, 0.3877, 0.6423]], "relaxed_in": "r²SCAN+U+rVV10 (U = 2.7 eV on Mo)", "starting_structure": "a calculated one from the Alexandria database"}, "ground_state": {"method": "r²SCAN+U+rVV10", "program": "dft", "energy_above_hull_meV_per_atom": 73, "magnetic_order": "antiferromagnetic"}, "notes_on_the_results": {"notes": ["The fit is too poor for any of the figures below to be given as a value. Such a misfit comes from couplings of more than two spins, from orbitals that are filled differently in different orders, or from longer couplings than could be fitted.", "They are fitted to E = −Σ J e·e over pairs of unit vectors, so a positive J favours parallel spins. There are 2 couplings, out to 7.6 Å, which take in those of longer bonds. The fit misses the energies by 0.16 meV per spin, where those energies span 1.1 meV per spin. The spins are Mo 2.0 μB, by the orders' net moments.", "The chief couplings in meV, each with the first atom's number of such neighbours and how their spins lie: Mo–Mo +0.17 (6 at 6.83 Å, parallel), −0.10 (6 at 7.58 Å, opposed).", "All of one atom's couplings add up to: Mo +1.62 meV. In such a sum each counts as positive where it favours this order. In the model, parallel spins lie 0.62 meV per spin above this order, with the structure held.", "In the model this order is stable against every small turn, so no spiral, canting or other order lies lower.", "In a classical Monte Carlo (UppASD) it orders at 4.9 K, against 6.3 K in mean field. The Curie–Weiss temperature is +1.4 K for these classical spins.", "Magnons, by UppASD's linear spin-wave theory without anisotropy: their band is 2.1 meV wide, and long waves travel at 0.64 km/s.", "The remaining notes are on the crystal's structure and ground state.", "The gap in r²SCAN+U+rVV10 may be too narrow, but a U on Mo or W can also open a gap in a crystal that is really a metal."]}, "run_times": {"this_property": ["r²SCAN+U+rVV10 single point, 2 runs (18 atoms, 32 k-points, spin-polarised): 24 to 28 s each on 4 vCPUs (Intel Xeon).", "r²SCAN+U+rVV10 single point, 7 runs (36 atoms, spin-polarised): from 14 s (16 k-points) to 36 s (12 k-points) on 16 vCPUs (Intel Xeon), summing to 2.6 min.", "UppASD, classical Heisenberg Monte Carlo temperature scan with the model's ground state and spin waves (2 spins and 12 couplings per cell, supercells of some thousands of spins): 17 s on 16 vCPUs (AMD EPYC).", "Together these used 50 vCPU-minutes."]}}